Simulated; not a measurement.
{"formula": "Mg2Pt9Sb", "space_group": "P4/mmm", "property": "Mössbauer parameters", "of": {"nucleus": "121Sb"}, "method": {"name": "r²SCAN", "program": "dft", "known_error": "In our tests its isomer shifts missed 16 measured ones by 0.5 mm/s on average, and its quadrupole couplings missed 83 measured ones of various elements, three of them Sb's, by 10% in the median."}, "notes": ["The parameters are for atoms at rest. Velocities are for the γ ray of 37.13 keV. The coupling is eQVzz, for the ground level's tabulated quadrupole moment Q of −543 mb (Stone, IAEA, INDC(NDS)-0833, 2021).", "The isomer shift is against InSb, from the density at the nucleus by a straight line that is fitted to the measured shifts of 16 sites. In our tests that line put InSb itself at +0.47 mm/s, and not at zero. How well it ranks similar crystals hasn't been tested.", "Spin–orbit coupling is left out, which can move the gradients at and beside Pt and Sb. In our tests it moved some heavy elements' by next to nothing, and Bi's in Bi₂Se₃ by over half."], "values": {"sites": {"Sb": {"isomer_shift_mm_per_s": -0.1, "quadrupole_coupling_mm_per_s": -2.68, "Vzz_1e21_V_per_m2": 6.11, "asymmetry": 0, "Vzz_axis": "along c"}}}, "structure": {"cell": {"a": 3.951, "c": 11.998}, "sites": [["Mg", "2g", 0, 0, 0.3396], ["Pt", "1c", 0.5, 0.5, 0], ["Pt", "2e", 0, 0.5, 0.5], ["Pt", "2h", 0.5, 0.5, 0.3373], ["Pt", "4i", 0, 0.5, 0.1749], ["Sb", "1a", 0, 0, 0]], "relaxed_in": "r²SCAN", "starting_structure": "a calculated one from the Alexandria database"}, "ground_state": {"method": "r²SCAN", "program": "dft", "energy_above_hull_meV_per_atom": 24, "magnetic_order": "none"}, "notes_on_the_results": {"notes": ["By Löwdin's projections, Sb's valence shell holds 1.72 s and 3.11 p electrons, of which the p orbital along the axis of Vzz holds 1.02 electrons, and the two across it 1.04 each on average. These counts move charge from anions to cations, so they compare only between sites with like neighbours, and to about 0.03 electron. In our tests an imbalance of under 0.2 electron followed the gradient poorly. In a few test crystals an s electron was worth about −19 mm/s of shift, and a p electron +1."]}, "run_times": {"this_property": ["r²SCAN single point with electric field gradients (12 atoms, 1,014 k-points): 16 s on 16 vCPUs (AMD EPYC).", "r²SCAN single point with electric field gradients (12 atoms, 486 k-points): 25 s on 4 vCPUs (AMD EPYC).", "r²SCAN single point (12 atoms, 486 k-points): 40 s on 4 vCPUs (AMD EPYC).", "Together these used 8.6 vCPU-minutes."]}}